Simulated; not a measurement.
{"formula": "NaLa2RuO6", "space_group": "P2_1/c", "property": "Raman spectrum", "method": {"name": "harmonic modes at Γ, from force constants by displacements in r²SCAN, and Raman tensors by perturbation theory in PBEsol, with Placzek's formula for a powder's areas at 532 nm and 300 K, off resonance", "program": "The DFT code, with our own scripts for the modes, their symmetries and their areas", "known_error": "In our tests on 11 magnets with a gap, ten of them with a U, half of 62 measured Raman lines were met within 1.2%, and nine in ten within 3.8%."}, "notes": ["Strongest means of largest area. Widths aren't calculated, and a narrow line may stand taller.", "At third order the DFT code takes a magnet only in a GGA without a U, whose gap is usually far too narrow, and the response may then be several times too large. So the lines' areas, the permittivity and any longitudinal frequency are unsettled, and nothing that rests on them counts as a value.", "Only a few kinds of bond are examined in naming a mode's motion, so it may also stretch others.", "Scattering by magnons is left out.", "The remaining notes are on the crystal's structure and ground state.", "r²SCAN can choose the wrong magnetic order, or give one to a crystal that really has none."], "caution": "Some of these results are doubtful; see the notes after them.", "values": {"lines_allowed_by_symmetry": 24, "strongest_line_cm-1": null, "strongest_line_percent_of_area": null, "strongest_line_efficiency_1e-9_per_cm_per_sr": null, "total_efficiency_1e-9_per_cm_per_sr": null, "lines": [{"frequency_cm-1": 94, "symmetry": "Ag", "area_percent_of_strongest": null, "kinetic_energy_and_motion": "La 92%"}, {"frequency_cm-1": 95, "symmetry": "Bg", "area_percent_of_strongest": null, "kinetic_energy_and_motion": "La 92%"}, {"frequency_cm-1": 121, "symmetry": "Ag", "area_percent_of_strongest": null, "kinetic_energy_and_motion": "La 90%"}, {"frequency_cm-1": 122, "symmetry": "Ag", "area_percent_of_strongest": null, "kinetic_energy_and_motion": "La 82%, O 18%"}, {"frequency_cm-1": 131, "symmetry": "Bg", "area_percent_of_strongest": null, "kinetic_energy_and_motion": "La 73%, O 27%"}, {"frequency_cm-1": 150, "symmetry": "Bg", "area_percent_of_strongest": null, "kinetic_energy_and_motion": "La 91%"}, {"frequency_cm-1": 189, "symmetry": "Bg", "area_percent_of_strongest": null, "kinetic_energy_and_motion": "O 84%, La 16%; turns RuO₆ groups"}, {"frequency_cm-1": 199, "symmetry": "Ag", "area_percent_of_strongest": null, "kinetic_energy_and_motion": "O 75%, La 25%; turns RuO₆ groups"}, {"frequency_cm-1": 228, "symmetry": "Ag", "area_percent_of_strongest": null, "kinetic_energy_and_motion": "O 93%; turns RuO₆ groups"}, {"frequency_cm-1": 237, "symmetry": "Bg", "area_percent_of_strongest": null, "kinetic_energy_and_motion": "O 92%; turns RuO₆ groups"}, {"frequency_cm-1": 264, "symmetry": "Bg", "area_percent_of_strongest": null, "kinetic_energy_and_motion": "O 86%; turns RuO₆ groups"}, {"frequency_cm-1": 277, "symmetry": "Ag", "area_percent_of_strongest": null, "kinetic_energy_and_motion": "O 97%; turns RuO₆ groups"}, {"frequency_cm-1": 356, "symmetry": "Ag", "area_percent_of_strongest": null, "kinetic_energy_and_motion": "O 99%; bends RuO₆ groups"}, {"frequency_cm-1": 374, "symmetry": "Bg", "area_percent_of_strongest": null, "kinetic_energy_and_motion": "O 97%; bends RuO₆ groups"}, {"frequency_cm-1": 391, "symmetry": "Ag", "area_percent_of_strongest": null, "kinetic_energy_and_motion": "O 100%; bends RuO₆ groups"}, {"frequency_cm-1": 409, "symmetry": "Ag", "area_percent_of_strongest": null, "kinetic_energy_and_motion": "O 100%; bends RuO₆ groups"}, {"frequency_cm-1": 410, "symmetry": "Bg", "area_percent_of_strongest": null, "kinetic_energy_and_motion": "O 99%; bends RuO₆ groups"}, {"frequency_cm-1": 464, "symmetry": "Bg", "area_percent_of_strongest": null, "kinetic_energy_and_motion": "O 100%; bends RuO₆ groups"}, {"frequency_cm-1": 512, "symmetry": "Ag", "area_percent_of_strongest": null, "kinetic_energy_and_motion": "O 100%; stretches Ru–O antisymmetrically"}, {"frequency_cm-1": 537, "symmetry": "Ag", "area_percent_of_strongest": null, "kinetic_energy_and_motion": "O 100%; stretches Ru–O antisymmetrically"}, {"frequency_cm-1": 543, "symmetry": "Bg", "area_percent_of_strongest": null, "kinetic_energy_and_motion": "O 100%; stretches Ru–O antisymmetrically"}, {"frequency_cm-1": 582, "symmetry": "Bg", "area_percent_of_strongest": null, "kinetic_energy_and_motion": "O 99%; stretches Ru–O antisymmetrically"}, {"frequency_cm-1": 670, "symmetry": "Bg", "area_percent_of_strongest": null, "kinetic_energy_and_motion": "O 100%; stretches Ru–O symmetrically"}, {"frequency_cm-1": 675, "symmetry": "Ag", "area_percent_of_strongest": null, "kinetic_energy_and_motion": "O 100%; stretches Ru–O symmetrically"}], "optical_modes_by_where_symmetry_allows_them": {"Raman": "12Ag + 12Bg", "infrared": "17Au + 16Bu"}, "mean_electronic_permittivity_in_PBEsol": null}, "structure": {"cell": {"a": 5.604, "b": 5.929, "c": 9.745, "beta": 124.61}, "sites": [["Na", "2a", 0, 0, 0], ["La", "4e", 0.2317, 0.0641, 0.7476], ["Ru", "2d", 0.5, 0, 0.5], ["O", "4e", 0.1657, 0.1759, 0.4518], ["O", "4e", 0.2692, 0.7221, 0.4393], ["O", "4e", 0.3748, 0.041, 0.2693]], "relaxed_in": "r²SCAN", "starting_structure": "a measured one from the Crystallography Open Database"}, "ground_state": {"method": "r²SCAN", "program": "dft", "energy_above_hull_meV_per_atom": 0, "magnetic_order": "antiferromagnetic"}, "notes_on_the_results": {"notes": ["By the unsettled areas, the line of largest area, at 675 cm⁻¹ and of symmetry Ag, has an efficiency of 838 × 10⁻⁹ per cm and steradian, and 14% of the area of all the lines. Together, they have 5987 × 10⁻⁹ per cm and steradian.", "The line at 409 cm⁻¹ is 96% as strong as the strongest, so a small error could make them change places.", "In the vibration at 675 cm⁻¹, with the largest move of an atom taken as 0.1 Å, the first-order changes of length include +0.09 to +0.10 Å for Ru–O (1.95 to 1.97 Å long), −0.08 to −0.07 Å for Na–O (2.26 to 2.32 Å long, and changing most at 2.26) and −0.05 to 0.00 Å for La–O (2.39 to 2.77 Å long, and changing most at 2.44).", "For the three strongest lines by the unsettled areas, the sites with at least 15% of the kinetic energy are: O3 (37%), O1 (34%) and O2 (29%) in the Ag line at 675 cm⁻¹; O1 (58%) and O3 (29%) in the Ag line at 409 cm⁻¹; O1 (41%), O3 (37%) and O2 (21%) in the Bg line at 410 cm⁻¹. An element's sites are numbered in the structure's order.", "With a least direct gap of only 0.76 eV in PBEsol, the Raman strengths are rough, and in our test a gap of 1.2 eV gave ZnO the wrong strongest line. They grow fast as a gap narrows, so any error in the gap shows in them, and a laser of 2.33 eV that is near the real gap, or above it, gives other strengths, by resonance.", "A separate calculation of its harmonic spectrum, by frozen waves, found no imaginary mode at its own wavevectors.", "The remaining notes are on the crystal's structure and ground state.", "Without a U, the gap in r²SCAN of a compound with moments on an open d shell can be several times too narrow.", "The ground state leaves out spin–orbit coupling, which is strong on Ru, and can change or remove the moments, and with them the order and any gap."]}, "run_times": {"this_property": ["r²SCAN finite-difference Γ-point phonons with their ground state (20 atoms, 60 k-points, spin-polarised): 13 min on 16 vCPUs (Intel Xeon).", "PBEsol single point (20 atoms, 36 k-points, spin-polarised): 25 s on 4 vCPUs (Intel Xeon).", "PBEsol single point (20 atoms, 150 k-points, spin-polarised): 15 s on 16 vCPUs (AMD EPYC).", "PBEsol DFPT Raman tensors and χ⁽²⁾ with their ground state (20 atoms, 48 k-points, 144-point k-mesh for the field's response in a reduced basis, spin-polarised): 82 min on 16 vCPUs (Intel Xeon).", "PBEsol single point with band energies, 3 runs (20 atoms, 150 k-points, spin-polarised): from 41 s (bands at 30 k-points) to 71 s (bands at 260 k-points) on 16 vCPUs (Intel Xeon), summing to 2.7 min.", "Together these used 26 vCPU-hours."]}}